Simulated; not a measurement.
{"formula": "CoSb3", "space_group": "Im-3", "property": "sound speeds, the Debye temperature, and rough estimates of the thermal conductivity", "method": {"name": "Christoffel's equation for sound, starting from the crystal as relaxed in MS2", "program": "VASP 6.6.1", "run_in": "MS2", "by_quantity": ["Debye temperature, longitudinal speed of sound, transverse speed of sound: MS2, from the elastic constants"], "in_general": "The elastic constants, from strained cells in the ground state's own method, give the speeds and the Debye temperature. Cahill's model gives the conductivity of a glass, and Slack's formula a rough one for the crystal, with no scattering calculated and the anharmonicity guessed from Poisson's ratio. In our test on 51 measured crystals, with r²SCAN's elastic constants, Slack's was typically off by a factor of 2.6, either way. The ground state's own program gives the stresses. Our own scripts fit the elastic constants to them, and apply the published formulas."}, "values": {"longitudinal_sound_speed_of_a_polycrystal_in_km/s": 4.83, "shear_sound_speed_of_a_polycrystal_in_km/s": 2.9, "Debye_mean_of_the_sound_speeds_in_km/s": 3.19, "highest_sound_speed_in_any_direction_in_km/s": 5.14, "lowest_sound_speed_in_any_direction_in_km/s": 2.67, "acoustic_impedance_of_a_polycrystal_in_MRayl": 37.1, "Debye_temperature_from_the_elastic_constants_in_K": 335, "least_lattice_thermal_conductivity_at_300_K_by_Cahill's_model_in_W/(m_K)": 0.68, "lattice_thermal_conductivity_at_300_K_by_Slack's_formula_in_W/(m_K)": 10.5}, "structure": {"cell": {"a": 9.018}, "sites": [["Co", "8c", 0.25, 0.25, 0.25], ["Sb", "24g", 0, 0.1591, 0.334]], "relaxed_in": "MS2", "starting_structure": "a measured one from the Crystallography Open Database"}, "notes_on_the_results": {"notes": ["Sound, from the elastic constants by VASP's MS2: in a polycrystal 4.83 km/s lengthwise and 2.90 in shear, from a bulk modulus of 93.2 GPa, a shear modulus of 64.6 GPa and a density of 7.68 g/cm³. Its acoustic impedance is 37.1 MRayl.", "The three waves' speeds in km/s are 5.14, 2.67 and 2.67 along a. Over all directions they range from 2.67 to 5.14.", "Debye temperature: 335 K, from a mean speed of 3.19 km/s, which is over the single crystal's directions and weights the slowest waves most.", "Cahill's model gives 0.68 W/(m K) at 300 K for the conductivity that its lattice would have as a glass, which is roughly the least that it could have.", "Slack's formula gives 10 W/(m K) at 300 K, for 16 atoms in the primitive cell and a Grüneisen parameter of 1.36, which is only guessed from Poisson's ratio, 0.22. No scattering of phonons was calculated."]}, "run_times": {"this_calculation": ["The learned potential PET-OMat, finite-difference Hessian to precondition DFT's relaxation, 2 runs (16 atoms): 10 s each on 4 vCPUs (AMD EPYC).", "VASP, MS2 relaxation in a fixed cell for the elastic constants, 2 runs (16 atoms, 6×6×6 k-mesh, 3 steps): 42 to 50 min each on 32 vCPUs.", "Together these used 49 vCPU-hours."]}}